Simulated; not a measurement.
{"formula": "NaSrAs", "space_group": "P-62m", "property": "orbital make-up of the electronic states", "method": {"name": "r²SCAN+rVV10, with Löwdin's projections of the states", "program": "our DFT code", "known_error": "In our tests on 61 crystals, our DFT code and VASP agreed within 0.05 eV on a centre and 1 point on a share nine times in ten, but another choice of orbitals often changes a share by 10 to 60% of itself, and typically moves a centre by 0.1 eV, or by 0.3 for an early metal's d and 0.7 for a metal's p."}, "notes": ["Our DFT code projects the states on free atoms' orbitals, made orthogonal by Löwdin's method, and our own script averages over energy, so counts and shares are approximate.", "A shell's centre is the mean energy of the middle 80% of its filled states, over all its element's atoms, and its marks are the means around their 10% and 90% points. Its count includes its share of the bonds, so a formally empty shell has one too.", "Energies are from the valence-band top, and states are counted down to −17 eV. A shell may have gaps between its marks, so its centre is a mean and needn't be a level. Weight in a distant band can pull a mark far out, and the centre too.", "The shares of the highest filled and the lowest empty state are means over any states that are degenerate with them. Those within 0.3 eV can differ, since a flatter band nearby can outweigh that state.", "The empty d shell of Sr is projected on for the shares, and not for the counts.", "The d shell of Sr is wide enough to take in part of the neighbours' states, so its weight in the filled states can be too high.", "The remaining notes are on the crystal's structure and ground state.", "The gap in r²SCAN+rVV10 is typically 20 to 30% too narrow, by our tests."], "caution": "Some of these results are doubtful; see the notes after them.", "structure": {"cell": {"a": 7.79, "c": 4.57}, "sites": [["Na", "3f", 0.2416, 0, 0], ["Sr", "3g", 0.5842, 0, 0.5], ["As", "1b", 0, 0, 0.5], ["As", "2c", "1/3", "2/3", 0]], "relaxed_in": "r²SCAN+rVV10", "starting_structure": "a measured one from the Crystallography Open Database"}, "values": {"filled_shells": {"As 4s": {"electrons_per_atom": 1.8, "centre_eV": -9.2, "lower_mark_eV": -9.4, "upper_mark_eV": -8.8}, "As 4p": {"electrons_per_atom": 4.9, "centre_eV": -1.11, "lower_mark_eV": -2.2, "upper_mark_eV": -0.4}}, "shares_within_0.3_eV_of_the_valence_band_top_percent": {"As 4p": 85, "Sr 4d": 13, "the rest": 3}, "shares_within_0.3_eV_of_the_conduction_band_bottom_percent": {"Sr 4d": 35, "As 4s": 20, "As 4p": 5, "the rest": 40}, "shares_of_the_highest_filled_state_percent": {"As 4p": 89, "Sr 4d": 9, "the rest": 2}, "shares_of_the_lowest_empty_state_percent": {"As 4s": 31, "Sr 4d": 14, "the rest": 55}}, "ground_state": {"method": "r²SCAN+rVV10", "program": "our DFT code", "energy_above_hull_meV_per_atom": 0, "magnetic_order": "none"}, "notes_on_the_results": {"notes": ["The rest of the states lies in shells that aren't named, such as most elements' outer s, or in no orbital, as between the atoms. At the conduction-band bottom it is so large that the named shells are a poor description. Most metals' empty p shells aren't projected on, so their neighbours' counts and shares take in part of that weight."]}, "run_times": {"this_property": ["Our DFT code, r²SCAN+rVV10 single point with density of states, 2 runs (9 atoms, 96 k-points, 972-point k-mesh for the density of states): 17 to 20 s each on 16 vCPUs (AMD EPYC).", "Of these, the runs added for the analysis of the shells (methods run: r²SCAN+rVV10) used 4.5 vCPU-minutes.", "Of these, the runs added for the analysis of the band edges (methods run: r²SCAN+rVV10) used 5.3 vCPU-minutes.", "A calculation may also rest on runs that weren't added for it."]}}